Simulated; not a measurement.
{"property": "core-level binding energies and their shifts (XPS)", "surface": "bare Rh(111)", "species": "What this step leaves on the surface.", "step": "Further dissociation, on bare Rh(111): first MoO₂Cl₂ dissociates at its bond to Cl; and in this step the fragment gives Cl to the face", "equation": "MoO₂Cl* → MoO₂* + Cl*", "notation": "A star marks what is bound to the surface.", "molecules": ["MoO₂Cl₂, dichlorodioxomolybdenum"], "structure_from": "r²SCAN+rVV10 in our DFT code relaxed it, after a search with a learned potential. Nothing here shows that the step occurs, and the product may have lower forms.", "series": ["Core levels after a step on several surfaces: first MoO₂Cl₂ dissociates at its bond to Cl; and in this step the fragment gives Cl to the face, changing the surface", "Core levels after a step on bare Rh(111): first a precursor of Mo dissociates at its bond to Cl; and in this step the fragment gives Cl to the face, changing the rest of the precursor", "Core levels after a step on bare Rh(111): MoO₂Cl₂ loses one Cl after another, the first as it arrives from the gas, changing the number of ligands already lost"], "slab": "The slab was cut from the bulk crystal, with 4 atomic layers. The lowest 2 are held at the bulk's places. Here its cell has 64 Rh, Mo, 2 O and 2 Cl in all, on 0.99 nm², which makes 1.01 of the added species per nm².", "definition": "A binding energy is the energy that takes one electron out of that atom's core shell, with the other electrons relaxed and the nuclei held, as in the main line of an X-ray photoelectron spectrum (XPS). It counts from the Fermi level. For a shift from a gas, the clean face's work function is added. A shift is this line less the other, so that a positive one is a higher binding energy. Its initial-state part is the change in the depth of the shell's Kohn–Sham level without a hole, and its final-state part is the rest, which is negative where the hole is better screened. Satellites, multiplets and vibrations are left out.", "method": "Plane-wave PAW DFT in VASP 6.6.1, in r²SCAN, RPBE and PBEsol, all on that one structure, with a cutoff of 450 eV, real-space projectors, Gaussian smearing of 0.15 eV, a Γ-centred 3×3 mesh, and the Coulomb kernel cut off across the vacuum. The PAW files are Rh, Mo_sv, O and Cl_GW. Each energy is the difference of two self-consistent total energies, with and without the hole (ΔSCF). The hole is spherical and has no spin, and the rest of the core is frozen. The runs have no spin. The electron goes to the Fermi level. Our own classical correction, for a charge and its mirror image with the calculated dipole, takes out the repulsion of the hole's periodic images. Charges are Bader's, from critic2, and count the hole's own. They're only a rough guide to a shift, since a hole makes its atom's basin swell, and the border between two atoms of one element moves easily. So a species' gain of Bader electrons overstates what the hole draws from the slab, most of all where its atom is bonded to the surface. A bond here is a distance within about 0.4 Å of the sum of two covalent radii.", "scale": "The calculation gives only differences, so each functional is made to match one measured line of each element, which no shift depends on: Mo 3d5/2 at 227.9 eV from the Fermi level in molybdenum (as given by the X-Ray Data Booklet); Cl 2p3/2 at 207.39 eV in HCl gas (as given by Beach, 1985); O 1s at 539.9 eV in H2O gas (as given by Ozaki et al., 2016); Rh 3d5/2 at 307.2 eV from the Fermi level in rhodium (as given by the X-Ray Data Booklet).", "known_errors": "Our lab check was on faces of metals, clean and with atoms or small molecules. r²SCAN missed 19 measured shifts of the substrate's own top atoms by 0.07 eV on average, or 20% of their mean size (RPBE by 0.06 eV and PBEsol by 0.06 eV), and by 0.1 at most, and had the right sign in 15 of the 15 of 0.2 eV or more. It missed 34 binding energies by 0.20 eV on average, or 0.05% (RPBE by 0.26 eV and PBEsol by 0.27 eV), and by 0.7 at most. In a change of those from one species or surface to another it missed by 0.29 eV, or 23% of the changes' mean size. That met our own marks. It had no case like this one, with such a species on this sort of substrate, so these values' errors may be larger. A transition metal's own line in a compound is less sure: r²SCAN missed 6 measured shifts of Ti, Cr, Fe and Co between gases by 0.45 eV on average, or 18% (HSE06 by 0.30 eV). The scale of Mo is set in a metallic crystal, and carries over to other materials less well. On such scales r²SCAN's binding energies of gases were off from measurements by -0.1 to +0.1 eV for Sn, -1.2 to -0.3 eV for Ti, -1.1 to -0.3 eV for Cr, +0.3 to +0.4 eV for Fe and +0.2 to +0.9 eV for Co (at most 0.3%), and no other element was tested. A distance between such a line and another element's has that error too, and shifts between like compounds should be surer. On the molecules by which we chose the PAW files, r²SCAN's shifts differed on average from those of all-electron PySCF, whose whole core relaxes, by 0.17 eV for Mo (3%; 4 molecules; 0.04 eV in the final-state part alone), 0.09 eV for Cl (3%; 7 molecules; 0.03 eV in the final-state part alone) and 0.03 eV for O (2%; 8 molecules; 0.05 eV in the final-state part alone). No all-electron calculation has tested the frozen core of Rh. In tests on Al, Cu or Ru, a line moved by 0.02 eV on average and 0.07 at most with the holes twice as far apart, at the same coverage (6 holes, in PBEsol); by 0.01 eV on average and 0.02 at most with a finer k-mesh (6 holes, in PBEsol); by 0.04 eV on average and 0.14 at most with a cutoff of 600 eV and exact projectors (6 holes, in r²SCAN). At the top of a tall species the holes' distance moved one by 0.11 eV. No thicker slab of a metal was tested. No shift of a surface species from a free molecule was checked against measurements, and such a one also has the error of the face's vacuum level. The lines are for this coverage, and include the field of the species in the other cells. In three PBEsol tests outside metals, a quarter of the coverage moved a line by 0.14 to 0.37 eV, or 14 to 27% of the species' change to the vacuum level. A line also depends on its structure: bonds 0.02 Å shorter moved one molecule's Hf 4f by 0.22 eV.", "substrate": {"about": "Its own lines are of a hole in a supercell of 64 atoms of the bulk crystal, at the slab's calculated lattice. The scales' crystals have lattices of their own, so even a pure metal's line can differ a little from the one that sets its scale.", "binding_energy_eV": {"Rh 3d5/2": {"r²SCAN": 307.22, "RPBE": 307.22, "PBEsol": 307.22}}, "clean_face's_work_function_eV": {"r²SCAN": 5.14, "RPBE": 4.97, "PBEsol": 5.29}, "work_function_with_the_species_in_r²SCAN_eV": 5.76}, "lines": [{"line": "Mo 3d5/2", "atom": "Mo1", "which_is": "Mo in MoO2, bonded to 2 O, and to 3 Rh of the surface", "atoms_like_it_with_itself": 1, "bond_lengths_ang": {"O": [1.7, 1.79], "surface Rh": [2.42, 2.43, 3.29]}, "height_over_the_clean_face's_outermost_heavy_atom_ang": 2.0, "binding_energy_eV": {"r²SCAN": 228.92, "RPBE": 228.78, "PBEsol": 228.74}, "shifts": [{"from": "free MoO2Cl2's Mo bonded to 2 O and 2 Cl", "eV": {"r²SCAN": -5.56, "RPBE": -5.41, "PBEsol": -5.11}, "initial-state_part_in_r²SCAN_eV": -1.9, "final-state_part_in_r²SCAN_eV": -3.66}], "in_r²SCAN": {"bader_charge_without_and_with_the_hole_e": [1.86, 1.41], "species'_gain_of_bader_electrons_with_the_hole": 1.22, "correction_for_the_hole's_images_already_included_eV": 0.0}}, {"line": "Cl 2p3/2", "atom": "Cl2", "which_is": "Cl, bonded to 3 Rh of the surface", "atoms_like_it_with_itself": 2, "bond_lengths_ang": {"surface Rh": [2.41, 2.43, 2.44]}, "height_over_the_clean_face's_outermost_heavy_atom_ang": 1.9, "binding_energy_eV": {"r²SCAN": 198.53, "RPBE": 198.62, "PBEsol": 198.68}, "shifts": [{"from": "free MoO2Cl2's Cl bonded to Mo", "eV": {"r²SCAN": -2.88, "RPBE": -2.84, "PBEsol": -2.6}, "initial-state_part_in_r²SCAN_eV": 0.32, "final-state_part_in_r²SCAN_eV": -3.2}], "in_r²SCAN": {"bader_charge_without_and_with_the_hole_e": [-0.36, 0.01], "species'_gain_of_bader_electrons_with_the_hole": 0.68, "correction_for_the_hole's_images_already_included_eV": -0.01}}, {"line": "O 1s", "atom": "O3", "which_is": "O in MoO2, bonded to Mo, and to Rh of the surface", "atoms_like_it_with_itself": 1, "bond_lengths_ang": {"Mo": [1.79], "surface Rh": [2.09]}, "height_over_the_clean_face's_outermost_heavy_atom_ang": 2.1, "binding_energy_eV": {"r²SCAN": 529.39, "RPBE": 529.48, "PBEsol": 529.66}, "shifts": [{"from": "free MoO2Cl2's O bonded to Mo", "eV": {"r²SCAN": -3.87, "RPBE": -3.8, "PBEsol": -3.51}, "initial-state_part_in_r²SCAN_eV": -0.82, "final-state_part_in_r²SCAN_eV": -3.05}], "in_r²SCAN": {"bader_charge_without_and_with_the_hole_e": [-0.89, -0.65], "species'_gain_of_bader_electrons_with_the_hole": 0.88, "correction_for_the_hole's_images_already_included_eV": -0.01}}, {"line": "O 1s", "atom": "O4", "which_is": "O in MoO2, bonded to Mo", "atoms_like_it_with_itself": 1, "bond_lengths_ang": {"Mo": [1.7]}, "height_over_the_clean_face's_outermost_heavy_atom_ang": 3.4, "binding_energy_eV": {"r²SCAN": 528.96, "RPBE": 529.04, "PBEsol": 529.16}, "shifts": [{"from": "free MoO2Cl2's O bonded to Mo", "eV": {"r²SCAN": -4.3, "RPBE": -4.24, "PBEsol": -4.01}, "initial-state_part_in_r²SCAN_eV": -1.43, "final-state_part_in_r²SCAN_eV": -2.87}], "in_r²SCAN": {"bader_charge_without_and_with_the_hole_e": [-0.84, -0.61], "species'_gain_of_bader_electrons_with_the_hole": 0.92, "correction_for_the_hole's_images_already_included_eV": -0.02}}, {"line": "Rh 3d5/2", "atom": "Rh5", "which_is": "surface Rh bonded to 9 Rh, and to Cl of the species", "atoms_like_it_with_itself": 6, "bond_lengths_ang": {"Rh": "2.62 to 2.74", "species Cl": [2.44]}, "height_over_the_clean_face's_outermost_heavy_atom_ang": 0.0, "binding_energy_eV": {"r²SCAN": 306.91, "RPBE": 306.9, "PBEsol": 306.91}, "shifts": [{"from": "the substrate's own line", "eV": {"r²SCAN": -0.31, "RPBE": -0.32, "PBEsol": -0.31}, "initial-state_part_in_r²SCAN_eV": -0.37, "final-state_part_in_r²SCAN_eV": 0.06}], "in_r²SCAN": {"bader_charge_without_and_with_the_hole_e": [0.09, -0.04], "range_of_the_like_atoms'_initial-state_shifts_from_this_one_eV": [-0.08, 0.02], "correction_for_the_hole's_images_already_included_eV": 0.0}}, {"line": "Rh 3d5/2", "atom": "Rh6", "which_is": "surface Rh bonded to 9 Rh, and to Mo of the species", "atoms_like_it_with_itself": 3, "bond_lengths_ang": {"Rh": "2.60 to 2.81", "species Mo": [2.42]}, "height_over_the_clean_face's_outermost_heavy_atom_ang": 0.1, "binding_energy_eV": {"r²SCAN": 307.11, "RPBE": 307.07, "PBEsol": 307.05}, "shifts": [{"from": "the substrate's own line", "eV": {"r²SCAN": -0.11, "RPBE": -0.15, "PBEsol": -0.17}, "initial-state_part_in_r²SCAN_eV": -0.34, "final-state_part_in_r²SCAN_eV": 0.23}], "in_r²SCAN": {"bader_charge_without_and_with_the_hole_e": [-0.26, -0.34], "range_of_the_like_atoms'_initial-state_shifts_from_this_one_eV": [-0.14, 0.01], "correction_for_the_hole's_images_already_included_eV": 0.0}}, {"line": "Rh 3d5/2", "atom": "Rh7", "which_is": "surface Rh bonded to 9 Rh, and to O of the species", "atoms_like_it_with_itself": 1, "bond_lengths_ang": {"Rh": "2.67 to 2.75", "species O": [2.09]}, "height_over_the_clean_face's_outermost_heavy_atom_ang": 0.1, "binding_energy_eV": {"r²SCAN": 307.15, "RPBE": 307.13, "PBEsol": 307.13}, "shifts": [{"from": "the substrate's own line", "eV": {"r²SCAN": -0.07, "RPBE": -0.09, "PBEsol": -0.09}, "initial-state_part_in_r²SCAN_eV": -0.16, "final-state_part_in_r²SCAN_eV": 0.09}], "in_r²SCAN": {"bader_charge_without_and_with_the_hole_e": [0.16, 0.02], "correction_for_the_hole's_images_already_included_eV": 0.0}}], "agreement_of_the_functionals": {"shifts_whose_sign_they_agree_on": 6, "shifts_whose_sign_they_disagree_on": 0, "other_shifts_within_0.1_eV_of_zero_in_one_or_more": 1, "their_mean_span": "0.21 eV, or 9% of the shifts' mean size"}, "clean_face's_top_atoms'_binding_energies_in_r²SCAN_eV": ["Rh bonded to 9 Rh, 0.0 Å deep: 306.79", "Rh bonded to 12 Rh, 2.2 Å deep: 307.41"], "structure": {"about": "In Å, with z along the outward normal. The atoms with lines are numbered, and the rest of the species and the slab's nearest atoms follow.", "cell_ang": [[10.714, 0.0, 0.0], [-5.357, 9.279, 0.0], [0.0, 0.0, 20.0]], "atoms": ["Mo1 0.00 0.00 0.00", "Cl2 -4.46 2.58 -0.16", "O3 -1.54 0.90 0.12", "O4 0.83 -0.49 1.39", "Rh5 -4.45 0.98 -1.99", "Rh6 -0.44 -1.36 -1.95", "Rh7 -1.78 1.03 -1.95", "Cl -0.41 4.91 -0.15", "Rh -5.81 3.36 -1.99", "Rh -3.10 3.36 -2.01", "Rh -1.78 5.69 -1.99", "Rh 0.97 1.07 -1.95", "Rh -0.40 3.33 -2.00", "Rh 0.96 5.68 -2.00", "Rh -1.75 -3.61 -2.03", "Rh 0.91 -3.59 -2.03", "Rh -4.42 -0.51 -4.15", "Rh -5.78 -1.28 -2.03", "Rh -3.10 -1.31 -2.02", "Rh -3.08 1.79 -4.16", "Rh -5.77 1.79 -4.18", "Rh -0.41 1.80 -4.14", "Rh -7.14 1.00 -2.03", "Rh -0.41 -2.86 -4.20", "Rh -1.74 -0.52 -4.17", "Rh 2.26 -1.30 -2.01", "Rh 0.93 -0.53 -4.19"]}, "run_times": ["the ground state of a slab in VASP, in PBEsol and then RPBE and then r²SCAN (69 atoms): 1,840 s on 16 vCPUs (AMD EPYC).", "a core hole of a slab in VASP, in PBEsol and then RPBE and then r²SCAN, 7 runs (69 atoms): 2,102 to 2,696 s each on 16 vCPUs (AMD EPYC)."]}